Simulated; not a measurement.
{"formula": "BaSn", "space_group": "Cmcm", "property": "shifts of the vibrations at Γ with pressure", "method": {"name": "harmonic modes at Γ, from force constants by perturbation theory in r²SCAN, in cells with 2% less and more volume, with the shape and atoms relaxed", "program": "The DFT code, with our own scripts for the modes and their slopes", "known_error": "In our only test on a metal, Sb, the slope was nearly twice the measured one, while in 14 insulators without moments, half of 62 measured slopes, all under 10 cm⁻¹ per GPa, were met within 0.4."}, "notes": ["A Grüneisen parameter is −d ln ν/d ln V, and a slope is that times the frequency over the bulk modulus, both at zero pressure and 0 K.", "In our tests, two codes' Grüneisen parameters differed by up to 0.15 for lines above 170 cm⁻¹, and mostly by up to 0.4 for those from 90 to 150, and none under 90 was compared. For a line near 90 cm⁻¹ that pressure softens fast, they were −5.9 and −4.4.", "In our tests on 20 non-magnetic metals in r²SCAN, 1.5 times the k-points along each axis changed the highest line's Grüneisen parameter by 3% or less in 18, and by 10 and 14% in the other two.", "The k-points can move a metal's low modes far: in our tests a denser mesh raised one by half in one metal, and made a large imaginary one real in another.", "The values leave out spin–orbit coupling."], "caution": "Some of these results are doubtful; see the notes after them.", "values": {"highest_mode_slope_cm-1_per_GPa": 6.2, "highest_mode_gruneisen_parameter": 1.3, "least_gruneisen_parameter_of_modes_from_50_cm-1": 0.7, "modes": [{"frequency_cm-1": 58, "symmetry": "B1g", "allowed_in": "Raman", "gruneisen_parameter": 1.1, "slope_cm-1_per_GPa": 2.1, "kinetic_energy_and_motion": "Sn 63%, Ba 37%"}, {"frequency_cm-1": 69, "symmetry": "B3g", "allowed_in": "Raman", "gruneisen_parameter": 0.7, "slope_cm-1_per_GPa": 1.6, "kinetic_energy_and_motion": "Ba 95%"}, {"frequency_cm-1": 82, "symmetry": "Ag", "allowed_in": "Raman", "gruneisen_parameter": 1.0, "slope_cm-1_per_GPa": 2.7, "kinetic_energy_and_motion": "Ba 97%"}, {"frequency_cm-1": 85, "symmetry": "B2u", "allowed_in": "infrared", "gruneisen_parameter": 2.2, "slope_cm-1_per_GPa": 6.0, "kinetic_energy_and_motion": "Sn 54%, Ba 46%"}, {"frequency_cm-1": 86, "symmetry": "B1u", "allowed_in": "infrared", "gruneisen_parameter": 1.5, "slope_cm-1_per_GPa": 4.2, "kinetic_energy_and_motion": "Sn 54%, Ba 46%"}, {"frequency_cm-1": 95, "symmetry": "B1g", "allowed_in": "Raman", "gruneisen_parameter": 1.6, "slope_cm-1_per_GPa": 5.0, "kinetic_energy_and_motion": "Ba 63%, Sn 37%"}, {"frequency_cm-1": 98, "symmetry": "B3u", "allowed_in": "infrared", "gruneisen_parameter": 1.7, "slope_cm-1_per_GPa": 5.4, "kinetic_energy_and_motion": "Sn 54%, Ba 46%"}, {"frequency_cm-1": 139, "symmetry": "B3g", "allowed_in": "Raman", "gruneisen_parameter": 1.5, "slope_cm-1_per_GPa": 6.9, "kinetic_energy_and_motion": "Sn 95%"}, {"frequency_cm-1": 140, "symmetry": "Ag", "allowed_in": "Raman", "gruneisen_parameter": 1.3, "slope_cm-1_per_GPa": 6.2, "kinetic_energy_and_motion": "Sn 97%"}], "bulk_modulus_GPa": 30, "percent_change_of_axes_for_1_percent_of_volume": {"a": 0.28, "b": 0.38, "c": 0.35}}, "structure": {"cell": {"a": 5.374, "b": 12.63, "c": 4.708}, "sites": [["Ba", "4c", 0, 0.1344, 0.25], ["Sn", "4c", 0, 0.4274, 0.25]], "relaxed_in": "r²SCAN", "starting_structure": "a measured one from the Crystallography Open Database"}, "ground_state": {"method": "r²SCAN", "program": "dft", "energy_above_hull_meV_per_atom": 0, "magnetic_order": "none"}, "notes_on_the_results": {"notes": ["If it's really a metal, free electrons largely hide the infrared lines.", "A separate calculation of its harmonic spectrum, by frozen waves, found no imaginary mode at its own wavevectors."]}, "run_times": {"this_property": ["r²SCAN relaxation in a fixed cell, 8 runs (4 atoms, 1,408 k-points): from 9 s (1 step) to 22 s (4 steps) on 16 vCPUs (AMD EPYC), summing to 2.1 min.", "r²SCAN DFPT Γ-point phonons with their ground state, 3 runs (4 atoms, 1,296 k-points): 4.3 to 5.0 min each on 16 vCPUs (AMD EPYC), summing to 14 min.", "Together these used 4.3 vCPU-hours."]}}